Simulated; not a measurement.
{"formula": "CoF2", "space_group": "Fm-3m", "property": "relaxed structure and formation energy", "method": {"name": "r²SCAN+U (U = 2.3 eV on Co)", "program": "dft", "known_error": "On oxides and halides with a U in our tests, it missed measured formation enthalpies by 0.03 eV per atom and volumes by 1% on average. Its competing phases and elements may have used any of our builds. Put on one zero, their energies agreed within 0.13 meV per atom in nine of ten, but about one magnetic run in fifty ended in another state."}, "notes": ["A learned potential took the relaxation's first steps, and DFT finished it. No distortion of lower symmetry was looked for, except any that an order of spins or orbitals brings, so the crystal may be unstable against one.", "The hull is built from a list of measured and predicted phases of these elements, in the same method. Most of those were relaxed by a learned potential and then loosely by DFT, which in a few left the potential's cell as it was.", "The energies of the metals with a U, and of O₂, F₂ and Cl₂, each have a shift that is fitted to measured formation enthalpies.", "In our tests on fluorides of Cr and Co, the method favoured the metal's higher valence by about 0.2 eV per metal atom, which bears on the energy above the hull.", "The formation energy is relative to Co's fitted energy and F₂'s fitted energy.", "Its gap is called direct or indirect in the zone of the magnetic cell, which is 4 times as large as the crystal's primitive cell and folds its bands.", "In our tests on five chlorides and bromides, the gap in r²SCAN with a U was up to 1.5 eV too narrow. We have tested no fluoride, whose gap may be several eV too narrow.", "r²SCAN+U can choose the wrong magnetic order, or give one to a crystal that really has none."], "caution": "Some of these results are doubtful; see the notes after them.", "structure": {"cell": {"a": 4.982}, "sites": [["Co", "4a", 0, 0, 0], ["F", "8c", 0.25, 0.25, 0.25]], "relaxed_in": "r²SCAN+U (U = 2.3 eV on Co)", "before_relaxation": {"source": "a calculated one from the Materials Cloud three-dimensional crystals database, as copied in the data set Massive Atomic Diversity", "space_group": "Fm-3m", "cell": {"a": 4.939}, "sites": [["Co", "4a", 0, 0, 0], ["F", "8c", 0.25, 0.25, 0.25]]}}, "values": {"formation_energy_eV_per_atom": -2.327, "energy_above_hull_meV_per_atom": 36, "band_gap_eV": 4.7, "gap_is_direct": false, "least_direct_gap_eV": 4.82, "density_g_per_cm3": 5.21, "volume_Å3_per_atom": 10.3, "magnetic_order": "antiferromagnetic", "kind_of_order_is_decided_in_this_method": true, "net_moment_μB_per_formula_unit": 0.0, "dimensions_of_bonding": 3, "is_polar": false, "nearest_neighbours_Å": {"Co–F": 2.16}, "neighbours": {"Co": "8 F at 2.16 Å [CoF₈ cube]", "F": "4 Co at 2.16 Å"}, "shortest_distances_of_other_pairs_Å": {"Co–Co": 3.52}, "lowest_mixture_of_other_formulas": [{"formula": "Co2F5", "space_group": "Fdd2", "share_of_atoms": 0.933, "formation_energy_eV_per_atom": -2.141, "structure_is_from": "OQMD"}, {"formula": "Co", "share_of_atoms": 0.067}], "energy_above_that_mixture_meV_per_atom": -329}, "measured": ["Measured on CoF2 (P42/mnm): density 4.46 g/cm³ (298 K).", "Measured on CoF2 (tetragonal, P42/mnm): density 4.46 g/cm³.", "Measured on CoF2 (P42/mnm): density 4.43 g/cm³.", "Measured on CoF2 (P42/mnm): formation enthalpy -671.5 kJ/mol (298.15 K).", "Measured on CoF2 (P42/mnm): formation enthalpy -692 kJ/mol (single crystal, 298 K).", "Measured on CoF2 (P42/mnm): volume 11.69 Å³/atom (diffraction).", "Measured on CoF2 (P42/mnm): volume 11.68 Å³/atom (diffraction)."], "notes_on_the_results": {"notes": ["Through its 8 F, Co shares edges with 12 Co.", "The crystal lies 36 meV per atom above another structure of this formula, a measured one (COD 2103614) in space group P4_2/mnm. That structure has a formation energy of −2.363 eV per atom and 11.7 Å³ per atom, and is listed with 6 atoms in its primitive cell. On its own mesh of k-points, that structure's gap is 3.8 eV in r²SCAN+U (a full calculation may find another magnetic order, and a gap that differs by about 1 eV).", "The lowest calculated mixture of competing phases rests on the fitted energy of Co, with which that metal's compounds are usually off by 0.1 eV for each of its atoms, and seldom by over 0.3. Alloys and other metal-rich compounds of Co are left out in r²SCAN+U, and one of them might lower the mixture.", "Occupations of the d shells' natural orbitals, out of 1 for each spin, with U = 2.3 eV on Co: Co, majority 1.00 × 5 and minority 1.00 × 2, 0.07 × 3.", "The electrons with a U may settle in several states, and this is the lowest that a search found in this cell."]}, "run_times": {"relaxation_and_ground_state": ["r²SCAN+U single point, 16 runs (spin-polarised): from 4 s (3 atoms, 7×7×7 k-mesh) to 11 s (12 atoms, 432 k-points) on 4 vCPUs (AMD EPYC), summing to 84 s.", "r²SCAN+U search for the lowest filling of the orbitals, 2 runs (spin-polarised, light settings): 2 s (3 atoms, 4×4×4 k-mesh) and 4 s (12 atoms, 16 k-points) on 4 vCPUs (AMD EPYC).", "r²SCAN+U relaxation (3 atoms, 7×7×7 k-mesh, spin-polarised, 4 steps): 4 s on 4 vCPUs (AMD EPYC).", "r²SCAN+U relaxation (6 atoms, 864 k-points, spin-polarised, 4 steps): 7 s on 16 vCPUs (AMD EPYC).", "r²SCAN+U single point (3 atoms, 7×7×7 k-mesh, light settings): 2 s on 4 vCPUs (AMD EPYC).", "r²SCAN+U single point with band energies, 2 runs (12 atoms, 432 k-points, spin-polarised): 7 s (bands at 62 k-points) and 7 s (bands at 26 k-points) on 16 vCPUs (AMD EPYC).", "Together these used 12 vCPU-minutes."]}}